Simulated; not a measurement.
{"property": "capture of carriers at a defect's level", "host": "β-Si₃N₄", "formula": "Si3N4", "space_group": "P6_3/m", "defect": "Os on a site of Si", "symbol": "Os_Si", "level": "(+2/+1)", "series": ["Capture at the levels of Os_Si in β-Si₃N₄", "Capture at the (+2/+1) level of Os_Si in β-Si₃N₄, alone and with a neighbouring defect", "Capture at the (+2/+1) level of defects on a site of Si in β-Si₃N₄", "Capture at the (+2/+1) level of Os on a cation's site, in several hosts"], "method": "Every value is calculated by DFT, and not measured, in our plane-wave PAW DFT code. Each is under its method's name: the screened hybrid HSE06; DD-r²SCAN, which is r²SCAN with a share of 1/ε∞ = 0.248 of unscreened exact exchange; the middle-range hybrid HISS; or plain r²SCAN, whose gap is too narrow. The cell has 168 sites, on r²SCAN's lattice, with one mean-value k-point and smooth cutoffs centred on 480 eV (HSE06 and HISS) and 540 eV (DD-r²SCAN and r²SCAN). Each charge's start came from a search of many sites, shapes and spins in r²SCAN and HSE06. HSE06 relaxed those starts. To find two states that a downhill path joins, one charge's structure is then given the other charge and relaxed. Each method relaxed both states at those spins, and followed each along the line through the minima, with closed shells kept unpolarised. Lower electronic states were searched for at both minima's structures, and not at the other points. The points take a looser SCF tolerance than the default, which moved a test's energy by under 0.2 meV. Where the carrier leaves its orbital on the defect, the difference of the two curves is extended as a straight line. Levels have Kumagai and Oba's correction (Phys. Rev. B 89, 195205), and count from that method's own band edges. The ions beyond the cell are added, as a second vibration that a point charge displaces, to the relaxation energies, Huang–Rhys factors, light, barriers and cross-sections. Cross-sections follow Alkauskas, Yan and Van de Walle (Phys. Rev. B 90, 075202), on each method's anharmonic curves. All take HSE06's electron–phonon coupling with the bands within 26 meV of the edge, uncorrected for the cell's charge, and a point charge's Sommerfeld factor at HSE06's harmonic mean mass. That analysis is by our own code. There is no spin–orbit coupling, dispersion term, vibrational entropy or narrowing of the gap by vibrations.", "lab_check": {"result": "This kind missed most of the marks that were set before it was compared with measurements. Only its levels passed. The figures are HSE06's, mostly for Si, Ge and GaN, and no gate oxide or silicon nitride was checked.", "levels": "Passed in HSE06 and DD-r²SCAN, and missed in the other two. 55 of 57 were found, and missed by 0.13 eV on average (10% of the gap), and by up to 0.67. DD-r²SCAN's missed by 0.13, HISS's by 0.18 and r²SCAN's by 0.28. Differences within a host missed by 0.14 eV, which is 90% of their mean size, though those over 0.2 eV had the right sign in 93% of pairs. The only three in oxides (Ga₂O₃ and ZnO) were all about 0.4 eV too shallow (34 to 71% of their depth). HSE06's gaps of GaN and AlN are 8% too narrow, and the other hybrids' 5 to 16% too wide. Oxides' gaps may be further off.", "relaxation_energies": "Missed. 20 were too large by 0.17 eV on average (53% of the measured mean), as an offset and not a factor, and the other hybrids' were larger still. In GaN about 0.07 eV of that comes from how the measured ones are defined. Changes within a host were good to 28%, and those over 0.1 eV had the right sign in 96% of pairs. Ten phonon energies were 37% too low, largely as they leave out the ions beyond the cell.", "light": "Missed. All 16 energies were too low, by 0.45 eV on average (17%; DD-r²SCAN's missed by 12% and HISS's by 11%) and by up to 1.3 in ZnO, though changes over 0.2 eV within a host all had the right sign. Ten widths in GaN were within 11% on average, but their order was unreliable.", "cross_sections": "Missed badly. 30 of 44 got a value. The 16 that release under three times their relaxation energy were off by a median factor of 10, and by up to 10⁵. The other 14 were off by a median factor of about 6,000, and by up to 10¹⁰ or more, nearly all too low, as were all 7 at attractive centres.", "barriers": "Missed. The cross-sections' own had a value for only 11, which missed by 0.02 eV on average, or as much as their size. Of the 16 classical barriers on the curves, 8 were under 0.1 eV, and the rest were 0.12 to 2.3 eV. So a high barrier or a small cross-section here doesn't show that the real capture is slow."}, "known_error": "A random sample, of 69 levels of 25 defects, was repeated in HSE06 in a cell about twice as large, at one k-point. In gaps over 2 eV the levels moved by 0.3% of the gap on average, the relaxation energies by 1.5% of their mean and the barriers by 5% of theirs. In narrower gaps those were 1.3%, 7% and 27%, the last mostly in a few cases. Cross-sections typically moved under twofold, but at worst by over 10⁵ (in Ge). By the later, fuller set of those repeats, about one in nine distances between the minima, and one in seven Huang–Rhys factors, moved by 10% or more. Searching 26 crossings in all coordinates changed their barriers by about 20% of their mean, and lowered 5 by over 0.1 eV. In a small cell, VASP's HSE06 repeated 172 sums of the two relaxation energies to 0.3% of their mean in the wider gaps, and to 0.5% in the narrower. In one more it ended in another electronic state, and was 55% higher. A barrier that rests on an extended curve is rough. Searching 47 defects again, with three times the random moves, found a state that was over 0.1 eV lower at 5 of their 154 stable charges (3%), all in oxides.", "definitions": "Q is the mass-weighted distance along the straight line from the higher charge's minimum (x = 0) to the lower's (x = 1). A charge's relaxation energy is its energy at the other's structure above its own minimum. Its phonon energy is from the cell's curvature along Q about that minimum, and its Huang–Rhys factor counts the phonons in its relaxation. A barrier on the curves is the least classical energy at which the two states meet, with the carrier at its band's edge. Tunnelling or a crossing off the line can make a real activation energy far lower, and a repulsive centre's field adds to it. Marcus's is (released − λ)²/4λ, for the mean relaxation energy λ, where the two are within twofold. A capture is inverted if it releases more than the final charge's relaxation energy. Light's energies are vertical ones, between the level and that band's edge. They're given where they lie in the gap and both charges keep the carrier on the defect, and don't show that it glows. A width is at half height, for a Gaussian. It takes one vibration along the line for all those in the cell, and so is narrower than they would give wherever soft and stiff ones both take part. A cross-section is for direct capture by many phonons alone, into one final structure, and is the coefficient over √(3kT/m), with the density-of-states mass. It leaves out capture through excited or hydrogen-like states, other vibrations, Auger capture and light, so a real one can be far larger. The carrier is taken to be in its band, though many oxides trap holes by themselves. A host's atom between the sites, with an empty site beside it, has sometimes just swung aside by about 1 Å, with its bonds whole. A small v is a vacancy.", "notes_with_values_in_HSE06_unless_they_name_another_method": ["Some of these results are doubtful; see the notes after them."], "band_gap_eV": {"HSE06": 5.77, "DD-r²SCAN": 6.95, "HISS": 6.62, "r²SCAN": 4.99}, "level_above_valence_band_eV": {"HSE06": 0.17, "DD-r²SCAN": 0.64, "HISS": 0.4, "r²SCAN": -0.18}, "distance_between_the_minima_u½Å": {"HSE06": 0.85, "DD-r²SCAN": 0.81, "HISS": 0.83, "r²SCAN": 0.76}, "longest_move_of_an_atom_Å": {"HSE06": 0.04, "DD-r²SCAN": 0.05, "HISS": 0.05, "r²SCAN": 0.04}, "part_of_each_relaxation_energy_from_ions_beyond_the_cell_eV": 0.21, "states": [{"charge": 2, "net_spin_μB": 2, "structure_in_HSE06": "One Os lies on a 4-fold site of Si, with 4 N at 1.81 to 1.89 Å.", "relaxation_is_a_rough_one_from_an_extended_curve_in": "r²SCAN", "relaxation_energy_eV": {"HSE06": 0.53, "DD-r²SCAN": 0.57, "HISS": 0.59, "r²SCAN": 0.45}, "phonon_energy_meV": {"HSE06": 62, "DD-r²SCAN": 68, "HISS": 69, "r²SCAN": 61}, "Huang_Rhys_factor": {"HSE06": 6.9, "DD-r²SCAN": 6.9, "HISS": 7.2, "r²SCAN": 5.6}}, {"charge": 1, "net_spin_μB": 1, "structure_in_HSE06": "One Os lies on a 4-fold site of Si, with 4 N at 1.84 to 1.96 Å.", "relaxation_energy_eV": {"HSE06": 0.55, "DD-r²SCAN": 0.59, "HISS": 0.62, "r²SCAN": 0.5}, "phonon_energy_meV": {"HSE06": 64, "DD-r²SCAN": 70, "HISS": 71, "r²SCAN": 65}, "Huang_Rhys_factor": {"HSE06": 7.0, "DD-r²SCAN": 7.0, "HISS": 7.4, "r²SCAN": 6.0}}], "electron_capture": {"reaction": "Os_Si(+2) + e⁻ → Os_Si(+1)", "centre": "attractive", "energy_released_eV": {"HSE06": 5.59, "DD-r²SCAN": 6.31, "HISS": 6.22, "r²SCAN": 5.17}, "barrier_on_the_curves_eV": {"HSE06": "over 2.5", "DD-r²SCAN": "over 2.5", "HISS": "over 2.5", "r²SCAN": "over 2.5"}, "Marcus's_barrier_eV": {"HSE06": "over 2.5", "DD-r²SCAN": "over 2.5", "HISS": "over 2.5", "r²SCAN": "over 2.5"}, "emitted_light_eV": {"HSE06": 5.04, "DD-r²SCAN": 5.72, "HISS": 5.6, "r²SCAN": 4.67}, "its_width_at_0_K_eV": {"HSE06": 0.52, "DD-r²SCAN": 0.55, "HISS": 0.56, "r²SCAN": 0.51}, "absorbed_light_that_frees_the_carrier_eV": {"DD-r²SCAN": 6.88}, "doubts_on_the_cross_section": "In HSE06 the capture releases over three times its relaxation energy, where one vibration gives far too little, and other routes usually take over. An attractive centre often captures much faster through its hydrogen-like states.", "direct_multiphonon_cross_section_at_300_K_cm²": {"HSE06": "under 1e-24", "DD-r²SCAN": "under 1e-24", "HISS": "under 1e-24", "r²SCAN": "under 1e-24"}, "in_HSE06": {"coupling_eV_per_u½Å": 0.011, "coupling_taken_at": "Os_Si(+1)", "Sommerfeld_factor_at_300_K": 29.0}}, "hole_capture": {"reaction": "Os_Si(+1) + h⁺ → Os_Si(+2)", "centre": "repulsive", "energy_released_eV": {"HSE06": 0.17, "DD-r²SCAN": 0.64, "HISS": 0.4, "r²SCAN": -0.18}, "barrier_on_the_curves_eV": {"HSE06": 0.06, "DD-r²SCAN": 0.0, "HISS": 0.02}, "Marcus's_barrier_eV": {"HSE06": 0.06, "DD-r²SCAN": 0.0, "HISS": 0.02, "r²SCAN": 0.22}, "emitted_light_eV": {"DD-r²SCAN": 0.07}, "absorbed_light_that_frees_the_carrier_eV": {"HSE06": 0.73, "DD-r²SCAN": 1.23, "HISS": 1.02, "r²SCAN": 0.32}, "direct_multiphonon_cross_section_at_300_K_cm²": {"HSE06": 1.2e-20, "DD-r²SCAN": 6.6e-20, "HISS": 4.4e-20, "r²SCAN": 4.7e-24}, "its_range_among_the_hybrids_in_decades": 0.7, "in_HSE06": {"coupling_eV_per_u½Å": 0.015, "coupling_taken_at": "Os_Si(+2)", "Sommerfeld_factor_at_300_K": 0.00019, "coefficient_at_300_K_cm³_per_s": 1.4e-13, "cross_section_cm²": {"150 K": 8.4e-22, "450 K": 4.1e-20}, "its_activation_energy_near_300_K_eV": 0.09}}, "agreement_between_methods": {"the_level_lies": {"in the gap's lower half": "HSE06, DD-r²SCAN and HISS", "outside the gap": "r²SCAN"}, "the_lower_barrier_on_the_curves_is": {"the hole's": "HSE06, DD-r²SCAN, HISS and r²SCAN"}, "the_electron's_capture_is": {"inverted": "HSE06, DD-r²SCAN, HISS and r²SCAN"}, "the_hole's_capture_is": {"not inverted": "HSE06, HISS and r²SCAN", "inverted": "DD-r²SCAN"}, "range_of_λ_among_the_hybrids_as_percent_of_its_mean": 11}, "atoms_in_HSE06": {"orbital_that_takes_the_carrier": "By Löwdin's projections at x = 0.5 and one k-point, which can make like atoms differ, it has 54% on Os1 (mostly d) and 21% on N4 (mostly p), and 2% on the half of the atoms that is furthest from the defect.", "bonds_and_near_distances_that_change_most_Å_from_+2_to_+1": ["N4–Os1 1.894 → 1.962", "Si5–N4 1.803 → 1.747", "Si4–N4 1.803 → 1.747", "Si1–N1 1.780 → 1.737", "N3–Si3 1.788 → 1.750", "N2–Si2 1.787 → 1.750"], "columns": "atom | place at x = 0, in Å from the defect's middle | move to x = 1, in Å | moments at x = 0 and 1, in μB | Bader charges likewise", "nearest_atoms": ["Os1 | 0.00 0.00 0.00 | 0.03 0.03 0.00 | 1.03 0.56 | 1.98 1.79", "N1 | 1.32 -1.24 0.00 | 0.04 0.00 0.00 | 0.04 0.01 | -1.72 -1.82", "N2 | -0.25 0.92 -1.60 | 0.01 0.01 -0.03 | 0.19 0.14 | -1.79 -1.87", "N3 | -0.25 0.92 1.60 | 0.01 0.01 0.03 | 0.19 0.14 | -1.79 -1.88", "N4 | -1.54 -1.10 0.00 | -0.04 0.00 0.00 | 0.23 0.02 | -1.75 -1.97", "Si1 | 2.92 -0.46 0.00 | 0.00 -0.01 0.00 | 0.01 0.00 | 3.18 3.19", "Si2 | -0.39 2.70 -1.49 | 0.00 -0.03 0.00 | 0.02 0.01 | 3.19 3.19", "Si3 | -0.39 2.69 1.49 | 0.00 -0.03 0.00 | 0.02 0.01 | 3.19 3.19", "Si4 | -2.39 -1.63 -1.50 | 0.01 0.02 0.04 | 0.02 0.01 | 3.18 3.19", "Si5 | -2.39 -1.63 1.50 | 0.01 0.02 -0.04 | 0.02 0.01 | 3.18 3.19"]}, "curves_in_HSE06": {"columns": "x | Q in u½Å | the cell's energy in eV above its own minimum, of Os_Si(+2) | of Os_Si(+1). Brackets mark a point that the curve leaves out, as one charge's electrons are changing their state there or before it, and a dash one that wasn't obtained.", "points": ["-2.81 | -2.39 | 2.603 | 4.913", "-2.07 | -1.75 | 1.402 | 3.203", "-1.36 | -1.15 | 0.601 | 1.903", "-0.66 | -0.56 | 0.140 | 0.948", "0.00 | 0.00 | 0.000 | 0.348", "0.25 | 0.21 | 0.020 | 0.197", "0.50 | 0.42 | 0.082 | 0.088", "0.75 | 0.64 | 0.183 | 0.022", "1.00 | 0.85 | 0.325 | 0.000", "1.63 | 1.38 | 0.854 | 0.142", "2.29 | 1.95 | (1.383) | 0.604", "2.96 | 2.51 | – | 1.405", "3.65 | 3.10 | – | 2.606"]}, "host_crystal": {"primitive_cell_Å": ["0.0000 0.0000 -2.9061", "3.8027 -6.5865 0.0000", "-7.6055 0.0000 0.0000"], "supercell_matrix": [[0, 2, 1], [0, 1, -1], [-4, -1, 0]], "nearest_image_Å": 13.2, "means_over_directions_in_r²SCAN": {"optical_permittivity": 4.02, "static_permittivity": 7.75, "mean_longitudinal_optical_phonon_meV": 130}, "masses_of_one_band_and_valley_in_HSE06": {"electron": {"density_of_states": 0.71, "harmonic_mean": 0.47}, "hole": {"density_of_states": 1.0, "harmonic_mean": 0.96}}}, "notes_on_the_results": {"notes_with_values_in_HSE06_unless_they_name_another_method": ["In the search for starts Os_Si(+2) had another spin within 0.1 eV, so its spin is undecided.", "In r²SCAN the level lies outside the gap, so one of the two charges would give up its carrier to a band."]}, "run_times": ["HSE06 relaxation and search for lower electronic states in our DFT code, 3 runs (168 atoms): 32 to 43 s each on one H200.", "HSE06 in our DFT code: both charges' relaxations, the points of both curves, and the searches for lower electronic states (168 atoms): 184 s on one H200.", "HSE06 relaxation of the perfect supercell, and band edges in the primitive cell, in our DFT code (168 atoms): 27 s on one H200.", "HSE06 electron–phonon couplings with the band edges in our DFT code (168 atoms): 101 s on one H200.", "DD-r²SCAN in our DFT code: both charges' relaxations, the points of both curves, and the searches for lower electronic states (168 atoms): 250 s on one H200.", "DD-r²SCAN relaxation of the perfect supercell, and band edges in the primitive cell, in our DFT code (168 atoms): 16 s on one H200.", "HISS in our DFT code: both charges' relaxations, the points of both curves, and the searches for lower electronic states (168 atoms): 292 s on one H200.", "HISS relaxation of the perfect supercell, and band edges in the primitive cell, in our DFT code (168 atoms): 37 s on one H200.", "r²SCAN in our DFT code: both charges' relaxations, the points of both curves, and the searches for lower electronic states (168 atoms): 615 s on 32 vCPUs (AMD EPYC).", "r²SCAN relaxation of the perfect supercell, and band edges in the primitive cell, in our DFT code (168 atoms): 9 s on 32 vCPUs (AMD EPYC)."]}